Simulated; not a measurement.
{"property": "binding of a point defect to a dislocation", "host": "Si", "host_structure": "diamond-cubic", "dislocation": "90° Shockley partial", "burgers_vector": "1/6⟨112⟩, 2.22 Å long", "line": "⟨110⟩", "glide_plane": "{111}", "form": "glide set, with the double-period reconstruction", "defect": "Ir in place of Si", "series": ["Substitutes for Si, and its vacancy, at the 90° Shockley partial (double period) in Si, by defect", "Ir in place of Si at the dislocations of Si, by dislocation", "Substitutional Ir at the 90° Shockley partial (double period) in diamond-cubic elements, by host"], "definition": "The defect's energy in the perfect crystal less that at its best place found at the core, each over the same cell without it, so that a positive value means attraction. The defect is defined by the atoms added and removed, and may take any shape. The main value has the Fermi level at the middle of each method's own gap, and on each side the charge that HSE06 makes stable there, among those found. The cores' own bands keep their filling.", "cell": "A periodic cell of 576 atoms, 15.4 Å long along the line, has two straight dislocations of opposite sign, joined by a ribbon of intrinsic stacking fault. Each lies 19 Å from the nearest other, and the cell was strained to cancel its mean stress, except along the line. One dislocation takes the defect.", "method": "Plane-wave PAW DFT in our DFT code, at 0 K, with no vibrations or spin–orbit coupling. Every run has a cutoff of 330 eV (the middle of its fade, and below the program's default for many elements) and Gaussian smearing of 0.01 eV. r²SCAN relaxed the structures, at its own lattice. The values in HSE06 and a dielectric-dependent r²SCAN hybrid (8.5% exact exchange, which is 1/ε∞ in r²SCAN) are single points on those. Each supercell's energy follows our DFT code's search for lower electronic states, magnetic ones included. The reference is a perfect supercell of 576 atoms with the same length along the line. Forces are under 0.02 eV/Å, at the k-point (¼, ¼, ¼). Charged cells have Kumagai and Oba's correction, with r²SCAN's static permittivity (a mean of 11.7), and the two cells are aligned by the potential at the atoms farthest from the cores. A charge counts only where our own test finds its carriers bound to the defect, and not spread through the cell or along a core. A carrier that only a hybrid's own relaxation would trap is missed.", "search": "At the core the learned potential PET-MAD made 79 relaxations, from unlike sites and from random leaps. At each charge of the main search another learned potential relaxed 59 starts. DFT relaxed 15 structures: the lowest of those and some sites picked for their strain or bonding, and at other charges its own lowest and some with a bond opened. The perfect crystal was searched likewise, with 3 in DFT.", "known_errors": "This kind of calculation missed its small check against measurements. In Si, r²SCAN binds neutral O 44% and neutral B 90% more strongly than measured, and neutral Au 53% more weakly, though measurements average over sites. A weaker check of sites, mostly against images of nitride alloys, passed with 9 of 10: in eight cases in GaN, AlN and diamond (four from one experiment) r²SCAN puts the solute on the observed side of the core, as its size alone would, and in GaN it picks the dislocation that gathers more Al, but not the one that gathers more Mg. Binding energies in other hosts, and the charge levels, are unchecked. In 15 repeats, a cell with 1.8 times the atoms changed r²SCAN's binding by 0.025 eV (3%) on average, and by up to 0.08 eV (20%) for a charged dopant in GaAs. In 5, a longer line changed it by 0.016 eV (1%) on average. In 29 random cases, two searches from different seeds, one twice as wide and neither with exchanges of atoms, gave main values within 0.05 eV in 25. For a vacancy and an interstitial in SiC they differed by 0.6 and 0.7 eV (19 and 66%). In 6 cases the energy at some charge differed by over 0.1 eV, so the other charges and the levels are less sure. On 67 bindings in 14 semiconductors, r²SCAN in VASP differed by 0.024 eV (2%) on average, and at most by 0.18 eV (43%), for Cu in InP. That leaves out five in which VASP ended in another spin state, and those in which it gave no value. In 58 tests of r²SCAN, PBEsol and RPBE on small cells, these settings gave forces within 0.5% of those at 600 eV with the default cores.", "charge": {"at_the_core": -1, "in_the_perfect_crystal": 1}, "binding_energy_eV": {"r²SCAN": 0.67, "HSE06": 0.91, "dielectric-dependent r²SCAN hybrid": 0.78}, "agreement": "All find attraction. They span 0.24 eV, or 31% of their mean size.", "by_charge": {"+1": {"r²SCAN at the core": "4 Si at 2.28–2.33 Å, 0.0 μB", "r²SCAN in the perfect crystal": "4 Si at 2.32 Å, 0.0 μB", "binding_eV": {"r²SCAN": 0.1, "HSE06": 0.16}}, "0": {"r²SCAN at the core": "5 Si at 2.26–2.60 Å, 1.0 μB", "r²SCAN in the perfect crystal": "4 Si at 2.31–2.33 Å, 1.0 μB", "binding_eV": {"r²SCAN": 0.47, "HSE06": 0.62}}, "−1": {"r²SCAN at the core": "5 Si at 2.25–2.54 Å, 0.0 μB", "r²SCAN in the perfect crystal": "4 Si at 2.29–2.30 Å, 0.0 μB", "binding_eV": {"r²SCAN": 1.1, "HSE06": 1.29}}}, "charge_levels": {"about": "Transitions between the charges that count, in eV above the perfect crystal's valence edge, so with no shallow, hydrogen-like ones. HSE06 has only the charges that r²SCAN makes stable in or near its gap, at the core or in the crystal. The core's are given only within the window in which the clean core stays neutral, as judged by the clean array's bands and by opening a bond to trap two carriers.", "r²SCAN": {"crystal's_gap": 0.77, "in_the_perfect_crystal": {"+1/0": 0.45, "0/−1": 0.76}, "window": [0.07, 0.59], "at_the_core": {"0/−1": 0.13}, "binding_eV_with_the_Fermi_level_at_the_window's_ends": [0.1, 0.93]}, "HSE06": {"crystal's_gap": 1.15, "in_the_perfect_crystal": {"+1/0": 0.61, "0/−1": 0.93}, "window": [0.09, 0.97], "at_the_core": {"+1/0": 0.15, "0/−1": 0.25}, "binding_eV_with_the_Fermi_level_at_the_window's_ends": [0.16, 1.29]}}, "by_place": {"about": "r²SCAN's binding at each unlike place that it relaxed, with the charge 0 there and in the perfect crystal. It leaves out 1 where the defect didn't hold that charge or the other dislocation changed, which may be lower.", "columns": ["x from the core's middle (Å)", "y", "the clean site's volume (% over the crystal's)", "nearest atoms", "binding (eV)"], "rows": [[0.0, 0.1, 2.3, "5 Si at 2.26–2.60 Å", 0.47], [0.8, -0.3, 0.0, "4 Si at 2.28–2.38 Å", 0.31], [0.1, 2.7, 6.6, "4 Si at 2.32–2.37 Å", 0.28], [1.0, -3.6, -5.3, "4 Si at 2.27–2.32 Å", 0.17], [-2.2, -3.5, -5.9, "4 Si at 2.27–2.32 Å", 0.11], [10.0, 10.0, 0.1, "4 Si at 2.31–2.33 Å", 0.04, "between the dislocations"]]}, "structures_in_r²SCAN": {"about": "Of the main states. Atoms are given in Å from the guest, with z along the line, and at the core y normal to {111}. The crystal's nearest neighbours are 2.36 Å apart. A Löwdin charge depends on its basis, and suits only a comparison of the two places.", "clean_core": {"period_ang": 7.7, "in_7.70_ang_of_line": {"rings_of_3_4_5_or_7_atoms": {"5": 4, "7": 8}, "atoms_without_their_four_usual_neighbours": {}}, "shortest_and_longest_bonds_ang": {"Si–Si": [2.31, 2.46]}, "least_and_greatest_bond_angle_deg": [94, 134]}, "at_the_core": {"ang_from_the_core's_middle": 0.1, "side": "level with its middle", "clean_site's_Voronoi_volume_percent_over_the_crystal's": 2.3, "clean_site's_neighbours": {"Si": 4}, "electron's_potential_energy_at_the_clean_site_over_the_far_atoms'_eV": -0.11, "nearest_atoms": "5 Si at 2.25–2.54 Å", "ang_off_its_site": 0.78, "host_atoms_that_moved_over_0.3_bonds": 1, "Lowdin_charge_e": 0.25, "moment_added_to_the_cell_muB": 0.0, "charge_correction_eV": 0.06, "atoms": ["Ir 0.00 0.00 0.00", "Si -0.08 -0.62 -2.16", "Si 0.58 -0.25 2.25", "Si -0.09 2.37 -0.34", "Si 2.43 -0.42 -0.52", "Si -2.49 -0.35 -0.38", "Si -0.02 -2.53 1.32", "Si 1.02 -3.64 -0.47", "Si 0.04 -2.92 -2.45", "Si -1.27 3.44 1.46", "Si -0.83 0.41 3.91", "Si 3.80 0.40 1.25", "Si 2.12 3.43 -0.48", "Si -3.88 0.43 1.38", "Si -3.16 -2.65 -0.46", "Si 3.12 -2.71 -0.52", "Si -0.70 0.42 -4.15", "Si 2.79 -0.48 3.15"]}, "in_the_perfect_crystal": {"nearest_atoms": "4 Si at 2.32 Å", "ang_off_its_site": 0.0, "host_atoms_that_moved_over_0.3_bonds": 0, "Lowdin_charge_e": 0.17, "moment_added_to_the_cell_muB": 0.0, "charge_correction_eV": 0.06, "atoms": ["Ir 0.00 0.00 0.00", "Si -2.19 -0.78 0.00", "Si 1.10 -0.78 1.89", "Si 1.10 -0.78 -1.90", "Si 0.00 2.32 0.00", "Si -1.12 3.13 1.93", "Si -3.32 0.01 1.93", "Si -1.12 3.13 -1.94", "Si 2.23 3.13 0.00", "Si -3.32 0.01 -1.94", "Si -0.01 0.01 3.84", "Si 3.34 0.01 -1.91", "Si 3.34 0.01 1.91", "Si -2.20 -3.15 0.00", "Si 1.10 -3.15 1.91", "Si -0.01 0.01 -3.85", "Si 1.10 -3.15 -1.91"]}}, "run_times": ["r²SCAN relaxation of the host alone in the dipole's cell, with a search for lower electronic states, in our DFT code (576 atoms): 339 s on 32 vCPUs (AMD EPYC).", "a search of a defect's sites and shapes, with the learned potential PET-MAD, 2 runs (576 atoms): 249 to 397 s each on 16 vCPUs (Intel Xeon).", "r²SCAN relaxation of the defect in the dipole's cell, with a search for lower electronic states, in our DFT code, 15 runs (576 atoms): 33 to 78 s each on one H100.", "relaxations with a learned potential, and not DFT, 6 runs (576 atoms): 3 to 8 s each on one shared H100.", "r²SCAN relaxation of the host after the guest has left, in the dipole's cell, with a search for lower electronic states, in our DFT code, 2 runs (576 atoms): 28 s each on one H100.", "HSE06 single point of the defect in the dipole's cell, with a search for lower electronic states, in our DFT code, 3 runs (576 atoms): 55 to 59 s each on one H100.", "HSE06 single point of the host alone in the dipole's cell, with a search for lower electronic states, in our DFT code (576 atoms): 44 s on one H200.", "r²SCAN relaxation of carriers that the clean core traps, in the dipole's cell, with a search for lower electronic states, in our DFT code, 2 runs (576 atoms): 328 to 339 s each on 32 vCPUs (AMD EPYC).", "dielectric-dependent r²SCAN hybrid single point of the defect in the dipole's cell, with a search for lower electronic states, in our DFT code (576 atoms): 67 s on one H100.", "dielectric-dependent r²SCAN hybrid single point of the host alone in the dipole's cell, with a search for lower electronic states, in our DFT code (576 atoms): 54 s on one H200.", "r²SCAN relaxation of the host alone in the perfect supercell, with a search for lower electronic states, in our DFT code (576 atoms): 321 s on 32 vCPUs (AMD EPYC).", "r²SCAN relaxation of the defect in the perfect supercell, with a search for lower electronic states, in our DFT code, 3 runs (576 atoms): 34 to 64 s each on one H100.", "HSE06 single point of the defect in the perfect supercell, with a search for lower electronic states, in our DFT code, 3 runs (576 atoms): 54 to 69 s each on one H100.", "HSE06 single point of the host alone in the perfect supercell, with a search for lower electronic states, in our DFT code (576 atoms): 47 s on one H100.", "dielectric-dependent r²SCAN hybrid single point of the defect in the perfect supercell, with a search for lower electronic states, in our DFT code (576 atoms): 73 s on one H100.", "dielectric-dependent r²SCAN hybrid single point of the host alone in the perfect supercell, with a search for lower electronic states, in our DFT code (576 atoms): 56 s on one H200."]}